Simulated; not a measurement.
{"formula": "CsTlBr3", "space_group": "R-3", "property": "spin–orbit splittings at the band edges", "method": {"name": "r²SCAN with spin–orbit coupling", "program": "dft", "known_error": "In our tests on 11 semiconductors with no atom heavier than tellurium, r²SCAN's split-off energies were typically 5% under the measured ones (in Carrier and Wei, arXiv:cond-mat/0403409), while its gaps are usually too narrow, and its spin splittings have had only one test against measurement (Sakano et al., arXiv:1205.3005)."}, "notes": ["The bands, and so the gap, were made self-consistent with spin–orbit coupling, with no atom moved.", "The crystal has an inversion, which with time reversal keeps every level twofold, so no band's spins are split.", "Coordinates of k are in the reciprocal axes of the conventional cell."], "caution": "The crystal's structure or ground state is in some doubt; see the notes after the results.", "values": {"r²SCAN_gap_without_the_coupling_eV": 0.73, "r²SCAN_gap_with_the_coupling_eV": 0.7, "valence_top_at": "zone-boundary point k = (0, 0.5, 1)", "conduction_bottom_at": "zone-boundary point k = (0.5, 0, 0.5)", "valence_spin_splitting_meV": 0, "valence_spin_splitting_coefficient_α_eV_Å": 0, "conduction_spin_splitting_meV": 0, "conduction_spin_splitting_coefficient_α_eV_Å": 0}, "structure": {"cell": {"a": 8.32, "c": 19.149}, "sites": [["Cs", "6c", 0, 0, 0.2503], ["Tl", "3a", 0, 0, 0], ["Tl", "3b", 0, 0, 0.5], ["Br", "18f", 0.0253, 0.4558, 0.749]], "relaxed_in": "r²SCAN+rVV10", "starting_structure": "a calculated one from the Open Quantum Materials Database"}, "ground_state": {"method": "r²SCAN+rVV10", "program": "dft", "energy_above_hull_meV_per_atom": 18, "magnetic_order": "none"}, "notes_on_the_results": {"notes": ["Without the coupling, neither edge is a threefold level that lies clear of the other bands, so no split-off energy is given.", "The remaining notes are on the crystal's structure and ground state.", "At its size, the gap in r²SCAN+rVV10 is typically 20 to 40% too narrow, by our tests, and can be under half the real one."]}, "run_times": {"this_property": ["r²SCAN single point, 2 runs (10 atoms): 9 s (3×3×3 k-mesh) and 13 s (5×5×5 k-mesh) on 4 vCPUs (Intel Xeon).", "r²SCAN single point with band energies, 2 runs (10 atoms, 4×4×4 k-mesh): 4 s (bands at 56 k-points) and 16 s (bands at 72 k-points) on 16 vCPUs.", "r²SCAN single point with band energies, 4 runs (10 atoms, 4×4×4 k-mesh): from 9 s (bands at 10 k-points) to 20 s (bands at 19 k-points) on 4 vCPUs (Intel Xeon), summing to 59 s.", "r²SCAN+SOC single point with band energies (10 atoms, 50 k-points, with a search for the band edges over many further k-points): 16 s on 16 vCPUs (Intel Xeon).", "Together these used 15 vCPU-minutes."]}}